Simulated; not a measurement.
{"material": "amorphous Ta₆₈Al₁₆Zr₁₆ oxide", "nominal_atomic_percent": {"Al": 4.91, "O": 69.33, "Ta": 20.86, "Zr": 4.91}, "how_its_cells_were_made": "The learned potential PET-MAD-S 1.6 cooled 6 melts of about 101 atoms (starting temperature 4100 to 4400 K) at 90 to 98 K/ps, with its pressure corrected to DFT's, to 45% of their starting temperature, and then to 300 K in a few ps. VASP, in r²SCAN+rVV10 without spin, then relaxed each glass's atoms and volume at 0 K. Springs kept the hot anions from pairing. So fast a quench leaves more disorder than a real glass has, and the composition may really crystallise or unmix.", "cell": "Number 3 of 6. One cell's values scatter about the glass's.", "atoms_in_the_cell": {"Al": 5, "O": 70, "Ta": 21, "Zr": 5}, "structure": {"method": "A learned potential's quench, last relaxed in r²SCAN+rVV10 by our DFT code.", "cubic_cell_side_angstrom": 10.832, "positions_angstrom": {"Al": [[3.35, 3.88, 7.91], [4.5, 10.39, 7.59], [0.26, 3.47, 6.96], [3.62, 3.38, 2.52], [7.79, 10.06, 8.28]], "O": [[7.83, 7.7, 0.31], [0.24, 4.94, 8.01], [3.28, 5.29, 2.66], [10.52, 1.66, 2.97], [5.69, 4.19, 4.37], [9.41, 6.56, 1.98], [3.01, 9.92, 1.83], [7.3, 4.74, 0.96], [3.64, 0.89, 6.88], [3.91, 4.58, 6.37], [3.97, 10.46, 9.24], [10.02, 2.59, 8.21], [2.12, 1.0, 4.68], [5.82, 6.3, 2.65], [9.22, 10.1, 1.79], [10.29, 8.35, 7.21], [8.52, 1.21, 0.46], [8.58, 10.05, 6.61], [0.79, 0.5, 8.44], [1.97, 2.82, 7.5], [10.27, 6.68, 10.05], [9.34, 3.83, 6.21], [2.93, 3.42, 4.22], [4.07, 7.94, 9.38], [7.39, 5.8, 9.57], [5.57, 0.28, 4.41], [1.7, 9.46, 10.2], [0.93, 4.29, 5.34], [1.43, 9.78, 6.77], [6.9, 8.92, 5.31], [7.63, 3.42, 9.28], [8.11, 5.05, 3.61], [7.1, 6.6, 5.52], [7.63, 8.13, 7.98], [6.73, 0.19, 2.02], [2.81, 7.37, 1.16], [8.39, 0.3, 4.19], [4.98, 4.07, 1.48], [4.77, 3.61, 8.91], [5.29, 6.46, 7.62], [5.96, 2.17, 10.76], [4.54, 6.59, 4.92], [6.9, 4.23, 7.02], [4.9, 10.67, 0.63], [9.68, 9.89, 9.28], [6.82, 9.78, 9.8], [7.35, 1.86, 6.2], [7.62, 2.54, 2.72], [2.83, 5.44, 8.61], [0.29, 1.97, 5.84], [0.27, 8.52, 1.77], [3.99, 8.85, 6.91], [5.11, 8.08, 0.71], [4.32, 1.72, 2.61], [7.34, 8.29, 2.9], [1.51, 4.78, 0.04], [6.21, 10.53, 7.32], [5.08, 5.79, 10.47], [9.65, 8.6, 4.35], [9.83, 6.62, 5.65], [0.07, 4.13, 3.01], [9.73, 4.3, 0.44], [1.54, 9.37, 4.16], [8.04, 1.02, 8.69], [2.0, 2.74, 2.09], [0.31, 2.0, 0.13], [1.43, 6.88, 3.79], [2.2, 6.85, 6.22], [4.62, 8.92, 3.51], [1.59, 7.6, 8.56]], "Ta": [[5.74, 5.25, 6.05], [0.56, 9.39, 8.59], [7.03, 0.12, 5.53], [6.73, 0.51, 0.1], [1.82, 0.9, 6.61], [1.19, 2.56, 4.09], [4.43, 6.28, 1.35], [3.58, 9.35, 10.68], [4.78, 10.81, 2.61], [8.17, 2.85, 7.56], [1.85, 8.44, 2.57], [3.54, 7.22, 7.65], [5.92, 7.75, 4.07], [8.75, 6.0, 0.2], [9.16, 8.37, 2.54], [8.83, 0.98, 2.53], [1.02, 5.87, 9.31], [8.49, 8.05, 6.29], [6.08, 4.03, 10.18], [0.49, 3.58, 1.1], [6.74, 4.17, 2.75]], "Zr": [[6.34, 7.54, 9.77], [2.74, 5.44, 4.67], [0.73, 8.12, 5.48], [9.8, 4.97, 4.6], [9.95, 1.15, 9.63]]}}, "density": {"method": "The volume that VASP's r²SCAN+rVV10 gave after the learned potential's quench.", "known_error": "It was 4% from the measured density (root mean square) in 45 oxide glasses and dense films.", "g_per_cm3": 7.2}, "thermal_conductivity": {"method": "Calculated by the harmonic theory of Allen and Feldman, in r²SCAN+rVV10 without spin, by our plane-wave PAW DFT code. That relaxed the cell's atoms again at its volume, to 0.003 eV/Å, and found its force constants by perturbation theory, at 500 eV and Γ. They were interpolated to 4×4×4 wavevectors, with the long-ranged forces of the Born charges. A mode's diffusivity sums its couplings to the others by the heat flux, and we gave that sum's delta function a Gaussian's standard deviation of 1.2 meV, which is four spacings of the lower half of the modes. The modes have Bose–Einstein statistics, and the structure is frozen at every temperature. Anharmonicity, the long free paths of sound waves, any electrons' heat and a film's interfaces are left out.", "known_error": "It usually reads low, and it failed its check on films. For about 55 bulk oxide glasses at room temperature, it gave a median 0.8 of the measured value, and 0.65 to 1.1 for eight in ten. About a quarter of those were measured as diffusivities, which we multiplied by our own heat capacities. For 19 oxide and nitride films the median was 0.8 too, but that range was 0.5 to 1.6, and it predicted the changes between one laboratory's films no better than assuming none. In–Zn and In–Ga–Zn oxides read 0.45 to 0.75, and no oxide of Hf or Zr could be checked. Other temperatures are nearly unchecked, and the cold values can be much lower still, as Si₃N₄'s was at 100 K.", "cautions": ["Some of these results are doubtful; see the notes after them."], "at_300_k_w_per_m_k": 0.774, "along_x_y_and_z_at_300_k_w_per_m_k": [0.813, 0.761, 0.748], "by_temperature_w_per_m_k": {"100 K": 0.369, "150 K": 0.517, "200 K": 0.63, "250 K": 0.713, "300 K": 0.774, "400 K": 0.853, "500 K": 0.899, "600 K": 0.927}, "notes_on_the_results": {"cautions": ["In this cell, some interpolated modes away from Γ are imaginary, and are left out."]}}, "dielectric_response": {"method": "Perturbation theory in r²SCAN+rVV10 by our DFT code, on a shifted 2×2×2 mesh, with the ions' part from the harmonic modes at Γ. One soft mode can dominate that part in a cell.", "known_error": "These weren't themselves checked against measurements. In 356 oxide cells both constants were a median 2% above those of a method in VASP, whose static constant erred by about 25% against measured oxides. That one was 1.6 to 1.8 times too high for five of nine films with much La or Zr, and only 0.4 to 0.6 of the four highest measured constants, those of Nb₂O₅, SrTa₂O₆, LaLuO₃ and a bismuth borate.", "electronic_dielectric_constant": 4.35, "static_dielectric_constant": 18.4, "mean_born_charges_e": {"Al": 3.29, "O": -2.42, "Ta": 6.06, "Zr": 5.17}}, "run_times": ["r²SCAN+rVV10 relaxation, perturbation theory with a field and Allen–Feldman sums in our DFT code (101 atoms): 373 s on 16 vCPUs (AMD EPYC)."]}